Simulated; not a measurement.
{"formula": "TaO(PO4)", "space_group": "Pnma", "property": "Seebeck coefficient against doping and temperature", "of": {"carriers": "holes"}, "method": {"name": "Boltzmann equation at a constant relaxation time, on r²SCAN's bands with spin–orbit coupling", "program": "The DFT code and BoltzTraP2 26.3.1", "known_error": "In our only tests with gaps over 1 eV in r²SCAN, on three oxides and TiCoSb, whose gaps reach 2.2 eV, it fell short of all 14 measured coefficients, typically by a third. Our checks add no k-points between the lines that a note describes, so a value can occasionally be off by several times what they show, above all where many bands cross near an edge, as in a supercell."}, "notes": ["Each mass is that of one parabolic band with as many holes and the same conductivity or Seebeck coefficient.", "While one sign of carrier conducts, the coefficient depends on how the relaxation time changes with energy, and not on its length. The second set of values has scattering in proportion to the density of states, which in doped crystals missed measurements by more, nearly always falling short, and sometimes had the wrong sign.", "The highest power factor is sought among the dopings of 10¹⁷ to 10²¹ per cm³ that give the coefficient the carriers' own sign, and leave the Fermi level within 0.5 eV of the gap.", "Doping only moves the Fermi level in the static crystal's bands, which is crude at 10²¹ per cm³. Phonon drag and polarons are left out, and whether the crystal can be so doped or so heated isn't calculated.", "The remaining notes are on the crystal's structure and ground state.", "In a wide-gap oxide of Ti, V, Nb, Ta, Mo or W, the gap in r²SCAN is typically 0 to 15% below the measured edge of absorption, by our tests."], "caution": "Some of these results are doubtful; see the notes after them.", "values": {"net_doping_per_cm3": [1e+18, 1e+19, 1e+20, 1e+21], "seebeck_coefficient_microvolt_per_K": {"300 K": [706, 507, 309, 112], "600 K": [750, 552, 353, 150], "900 K": [773, 574, 376, 173]}, "seebeck_coefficient_with_scattering_by_density_of_states_microvolt_per_K": {"300 K": [712, 514, 318, 137], "600 K": [771, 572, 374, 171], "900 K": [783, 585, 386, 179]}, "seebeck_coefficient_by_axis_microvolt_per_K": {"a": {"300 K": [662, 464, 264, 51], "600 K": [711, 512, 314, null], "900 K": [null, null, null, null]}, "b": {"300 K": [713, 515, 316, 117], "600 K": [754, 556, 357, 152], "900 K": [772, 573, 374, 169]}, "c": {"300 K": [646, 447, 248, 43], "600 K": [700, 501, 303, 112], "900 K": [771, 573, 376, 202]}}, "conductivity_over_relaxation_time_1e18_per_ohm_m_s": {"300 K": [0.011, 0.11, 1.1, 10], "600 K": [0.01, 0.1, 1.0, 9.5], "900 K": [0.009, 0.09, 0.9, 8.5]}, "conductivity_over_relaxation_time_by_axis_1e18_per_ohm_m_s": {"a": {"300 K": [0.0014, 0.014, 0.13, 0.88], "600 K": [0.00085, 0.0085, 0.082, null], "900 K": [null, null, null, null]}, "b": {"300 K": [0.03, 0.3, 3.0, 29], "600 K": [0.028, 0.28, 2.8, 27], "900 K": [0.025, 0.25, 2.5, 24]}, "c": {"300 K": [0.0028, 0.028, 0.26, 1.5], "600 K": [0.0015, 0.015, 0.15, 1.1], "900 K": [0.0012, 0.012, 0.12, 1.0]}}, "fermi_level_below_the_valence_band_top_eV": {"300 K": [-0.16, -0.1, -0.04, 0.05], "600 K": [-0.35, -0.24, -0.11, 0.03], "900 K": [-0.56, -0.39, -0.21, 0.0]}, "conductivity_mass_in_electron_masses": {"300 K": [2.5, 2.5, 2.5, 2.7], "600 K": [2.8, 2.8, 2.8, 3.0], "900 K": [3.1, 3.1, 3.1, 3.3]}, "seebeck_mass_in_electron_masses": {"300 K": [5.2, 5.2, 5.1, 4.1], "600 K": [3.7, 3.6, 3.6, 3.0], "900 K": [2.9, 2.9, 2.9, 2.5]}, "highest_power_factor_over_relaxation_time_1e10_W_per_m_K2_s": {"300 K": 16, "600 K": 22, "900 K": 26}, "doping_at_that_power_factor_per_cm3": {"300 K": 5e+20, "600 K": 7e+20, "900 K": 8e+20}, "seebeck_coefficient_at_that_power_factor_microvolt_per_K": {"300 K": 177, "600 K": 188, "900 K": 190}, "gap_of_these_bands_eV": 3.5}, "structure": {"cell": {"a": 11.329, "b": 5.366, "c": 6.721}, "sites": [["Ta", "4c", 0.0625, 0.25, 0.1684], ["P", "4c", 0.346, 0.25, 0.9724], ["O", "4a", 0, 0, 0], ["O", "4c", 0.215, 0.25, 0.0295], ["O", "4c", 0.4186, 0.25, 0.1647], ["O", "8d", 0.1278, 0.5155, 0.3533]], "relaxed_in": "r²SCAN", "starting_structure": "a calculated one from the Materials Project"}, "ground_state": {"method": "r²SCAN", "program": "dft", "energy_above_hull_meV_per_atom": 0, "magnetic_order": "none"}, "notes_on_the_results": {"notes": ["The bands have a gap of 3.50 eV, against a gap of 3.56 eV without spin–orbit coupling.", "Within 0.3 eV of their top, the valence bands have maxima at the zone-boundary point k = (0.5, 0, 0.5) (one valley, shared by 2 bands) and at Γ (one valley). Here k is in the reciprocal axes of the conventional cell. Valleys with a barrier of under 15 meV between them count as one. Where two bands cross, the interpolation can make the crossing look like a valley.", "The sums count the calculated bands' states within 1.2 eV of the band edges, with BoltzTraP2's limit on the Fermi function's argument (fd._FD_XMAX) set to 60. For the second set, our script finds the mean squared velocity at each energy in bins of 0.005 meV, on up to eight randomly shifted k-meshes.", "BoltzTraP2 interpolated the bands from 574 k-points that symmetry leaves distinct, and misses further points near the edges by about 1 meV. The crystal's lattice planes lie up to 11.3 Å apart, so each k-point near a band edge was put on a line of 16 across the zone, at right angles to those planes. As a check, the sums were repeated with lines of half as many, and with a Fourier series that is smoother from one line to the next, each time with other random shifts. That changes the given tables of Seebeck coefficients and conductivities by 4% or less, with a coefficient's size taken as at least 86 μV/K and at most 500. Any that it changes by over 5%, or doesn't give, is null, as is an axis's coefficient wherever its conductivity is. So is any mass or power factor that rests on one, or itself changes by over 10%, or whose best doping isn't settled.", "The values without an axis are for grains of all orientations side by side. It can conduct under 5% as well along a and along c as it does at best, so the coefficient there is of little use.", "The remaining notes are on the crystal's structure and ground state.", "The crystal's relaxation began in space group P2_1/m with 28 atoms in the primitive cell, and ended within 0.03 Å of the higher symmetry of space group Pnma."]}, "run_times": {"this_property": ["r²SCAN+SOC single point with band energies, 3 runs (28 atoms, 24 k-points): from 30 s (bands at 35 k-points) to 53 s (bands at 76 k-points) on 16 vCPUs (AMD EPYC), summing to 2.1 min.", "r²SCAN+SOC single point with band energies, 3 runs (28 atoms, 24 k-points): from 1.9 min to 5.7 min (both of those: bands at 140 k-points) on 16 vCPUs (Intel Xeon), summing to 13 min.", "BoltzTraP2, band interpolation and Boltzmann transport, 3 runs (28 atoms, 20 bands): from 16 s (293 irreducible k-points) to 24 s (574 irreducible k-points) on 4 vCPUs (AMD EPYC), summing to 61 s.", "BoltzTraP2, band interpolation and search for valleys (28 atoms, 20 bands, 161 irreducible k-points): 3 s on 4 vCPUs (AMD EPYC).", "Together these used 4.2 vCPU-hours."]}}